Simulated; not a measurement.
{"series": "Crystals in Fd-3m with 4 Ni and 2 X in the primitive cell: Hall coefficients", "what_changes": "the element X, and at times its site or the structure's type", "about": "These values are gathered from the members' own records, and the series may have further members that aren't given here. A pair of members is compared in the methods that have both. The methods disagree on it if two put it in opposite orders, each by more than any stated margin, and it's otherwise too close to tell if one is within that margin. Signs are counted likewise. A percentage is null where the mean size is within the margin. Agreement between methods doesn't show that they're right.", "quantities": [{"quantity": "the mean weak-field Hall coefficient at 295 K, for equal mean free paths, in 1e-10 m³/C", "methods_and_checks": ["Plane-wave PAW DFT, on perfect crystals at zero pressure, some of which may really be disordered, or stable only at another pressure or temperature. The main method is r²SCAN. Every method takes the main one's 0 K lattice. The transport is semiclassical, and the scattering isn't calculated: all states are assumed to have equal paths. The mean is a third of the Hall tensor's trace, and is negative for electrons. Our Hall coefficients missed their lab check, which was fixed beforehand for equal paths. In 15 nonmagnetic compounds at room temperature, two of them silicides and none an aluminide, the main method's differed from the measured ones by a median 59%, with one sign wrong, and 5 of 14 elements' signs were wrong too. For equal times the compounds' differed by 57%, with no sign wrong. With the phonons' own scattering they differed by 39%, with no sign wrong, in the 14 that gave a value. Most of the measurements are of films or were read off figures, and three doubtful ones were left out. Other studies of three of our worst misses, which we looked for only afterwards, differ from those used by up to tenfold and lie nearer to ours, so these figures may overstate our errors up to twofold."], "members": [{"member": "ScNi2 (Fd-3m)", "note": "In HSE06 the program warned of a possible lower state, with a gap or unpaired spins, though true metals can get that warning too. None was searched for. In r²SCAN its bands' parts of the mean Hall coefficient for equal paths nearly cancel, so unequal scattering could change even its sign.", "r²SCAN": 0.563, "PBEsol": 0.64, "LAK": 0.824, "HSE06": -1.99}, {"member": "YNi2 (Fd-3m)", "note": "In HSE06 the program warned of a possible lower state, with a gap or unpaired spins, though true metals can get that warning too. None was searched for. The mean Hall coefficient's sign depends on the scattering: r²SCAN's for equal paths is the opposite of that for equal times, and so may be wrong. In r²SCAN its bands' parts of the mean Hall coefficient for equal paths nearly cancel, so unequal scattering could change even its sign.", "r²SCAN": -1.56, "PBEsol": -2.08, "LAK": 1.89, "HSE06": -4.35, "r²SCAN with spin–orbit coupling": -1.2}, {"member": "ZrNi2 (Fd-3m)", "note": "In HSE06 the program warned of a possible lower state, with a gap or unpaired spins, though true metals can get that warning too. None was searched for. Its lattice has imaginary harmonic phonons at 295 K in r²SCAN, of up to 7.2i meV. Whether the real crystal keeps this structure wasn't calculated. In r²SCAN the program warned that its phonons hadn't converged with their meshes. The mean Hall coefficient's sign depends on the scattering: r²SCAN's for equal paths is the opposite of that for equal times, and so may be wrong. In r²SCAN its bands' parts of the mean Hall coefficient for equal paths nearly cancel, so unequal scattering could change even its sign. In LAK and HSE06 the Hall tensor's terms change sharply with energy, which our row of energies may not resolve, so at 295 K it may be 10% off or more.", "r²SCAN": -0.247, "PBEsol": -0.709, "LAK": 0.829, "HSE06": 0.916, "r²SCAN with spin–orbit coupling": -0.238}, {"member": "LaNi2 (Fd-3m)", "note": "In HSE06 the program warned of a possible lower state, with a gap or unpaired spins, though true metals can get that warning too. None was searched for.", "r²SCAN": 2.78, "PBEsol": 2.9, "LAK": 2.62, "HSE06": 3.67, "r²SCAN with spin–orbit coupling": 2.8}, {"member": "LuNi2 (Fd-3m)", "note": "In HSE06 the program warned of a possible lower state, with a gap or unpaired spins, though true metals can get that warning too. None was searched for. In r²SCAN its bands' parts of the mean Hall coefficient for equal paths nearly cancel, so unequal scattering could change even its sign.", "r²SCAN": 1.17, "PBEsol": 1.12, "LAK": 1.79, "HSE06": 0.789, "r²SCAN with spin–orbit coupling": 0.946}, {"member": "HfNi2 (Fd-3m)", "note": "In HSE06 the program warned of a possible lower state, with a gap or unpaired spins, though true metals can get that warning too. None was searched for. The mean Hall coefficient's sign depends on the scattering: r²SCAN's for equal paths is the opposite of that for the phonons' own scattering in r²SCAN, and so may be wrong. In PBEsol the Hall tensor's terms change sharply with energy, which our row of energies may not resolve, so at 295 K it may be 10% off or more.", "r²SCAN": 2.5, "PBEsol": 0.907, "LAK": 3.83, "HSE06": 3.79, "r²SCAN with spin–orbit coupling": 2.64}], "agreement": {"margin": 0.05, "all methods": {"on_each_member's_sign": {"agree": 3, "disagree": 3}, "on_each_pair's_order": {"agree": 8, "disagree": 7}}, "PBEsol against r²SCAN": {"on_each_member's_sign": {"agree": 6, "disagree": 0}, "on_each_pair's_order": {"agree": 14, "disagree": 1}, "mean_difference": -0.405, "mean_absolute_difference_as_percent_of_the_mean_size": 32.0, "mean_absolute_difference_in_changes_between_members_as_percent_of_their_mean_size": 35.2}, "LAK against r²SCAN": {"on_each_member's_sign": {"agree": 4, "disagree": 2}, "on_each_pair's_order": {"agree": 10, "disagree": 4, "too_close_to_tell": 1}, "mean_difference": 1.1, "mean_absolute_difference_as_percent_of_the_mean_size": 78.2, "mean_absolute_difference_in_changes_between_members_as_percent_of_their_mean_size": 71.1}, "HSE06 against r²SCAN": {"on_each_member's_sign": {"agree": 4, "disagree": 2}, "on_each_pair's_order": {"agree": 12, "disagree": 3}, "mean_difference": -0.397, "mean_absolute_difference_as_percent_of_the_mean_size": 102.8, "mean_absolute_difference_in_changes_between_members_as_percent_of_their_mean_size": 107.4}, "r²SCAN with spin–orbit coupling against r²SCAN": {"on_each_member's_sign": {"agree": 5, "disagree": 0}, "on_each_pair's_order": {"agree": 10, "disagree": 0}, "mean_difference": 0.061, "mean_absolute_difference_as_percent_of_the_mean_size": 9.1, "mean_absolute_difference_in_changes_between_members_as_percent_of_their_mean_size": 11.4}}}, {"quantity": "the mean weak-field Hall coefficient at 295 K, for equal relaxation times, in 1e-10 m³/C", "methods_and_checks": ["Plane-wave PAW DFT, on perfect crystals at zero pressure, some of which may really be disordered, or stable only at another pressure or temperature. The main method is r²SCAN. Every method takes the main one's 0 K lattice. The transport is semiclassical, and the scattering isn't calculated: all states are assumed to have equal times. The mean is a third of the Hall tensor's trace, and is negative for electrons. Our Hall coefficients missed their lab check, which was fixed beforehand for equal paths. In 15 nonmagnetic compounds at room temperature, two of them silicides and none an aluminide, the main method's differed from the measured ones by a median 59%, with one sign wrong, and 5 of 14 elements' signs were wrong too. For equal times the compounds' differed by 57%, with no sign wrong. With the phonons' own scattering they differed by 39%, with no sign wrong, in the 14 that gave a value. Most of the measurements are of films or were read off figures, and three doubtful ones were left out. Other studies of three of our worst misses, which we looked for only afterwards, differ from those used by up to tenfold and lie nearer to ours, so these figures may overstate our errors up to twofold."], "members": [{"member": "ScNi2 (Fd-3m)", "note": "In HSE06 the program warned of a possible lower state, with a gap or unpaired spins, though true metals can get that warning too. None was searched for. In r²SCAN its bands' parts of the mean Hall coefficient for equal paths nearly cancel, so unequal scattering could change even its sign.", "r²SCAN": 3.36, "PBEsol": 3.7, "LAK": 3.19, "HSE06": 1.95}, {"member": "YNi2 (Fd-3m)", "note": "In HSE06 the program warned of a possible lower state, with a gap or unpaired spins, though true metals can get that warning too. None was searched for. The mean Hall coefficient's sign depends on the scattering: r²SCAN's for equal paths is the opposite of that for equal times, and so may be wrong. In r²SCAN its bands' parts of the mean Hall coefficient for equal paths nearly cancel, so unequal scattering could change even its sign.", "r²SCAN": 2.87, "PBEsol": 2.76, "LAK": 3.89, "HSE06": 1.12, "r²SCAN with spin–orbit coupling": 3.13}, {"member": "ZrNi2 (Fd-3m)", "note": "In HSE06 the program warned of a possible lower state, with a gap or unpaired spins, though true metals can get that warning too. None was searched for. Its lattice has imaginary harmonic phonons at 295 K in r²SCAN, of up to 7.2i meV. Whether the real crystal keeps this structure wasn't calculated. In r²SCAN the program warned that its phonons hadn't converged with their meshes. The mean Hall coefficient's sign depends on the scattering: r²SCAN's for equal paths is the opposite of that for equal times, and so may be wrong. In r²SCAN its bands' parts of the mean Hall coefficient for equal paths nearly cancel, so unequal scattering could change even its sign. In LAK and HSE06 the Hall tensor's terms change sharply with energy, which our row of energies may not resolve, so at 295 K it may be 10% off or more.", "r²SCAN": 2.28, "PBEsol": 1.61, "LAK": 3.71, "HSE06": 2.99, "r²SCAN with spin–orbit coupling": 2.25}, {"member": "LaNi2 (Fd-3m)", "note": "In HSE06 the program warned of a possible lower state, with a gap or unpaired spins, though true metals can get that warning too. None was searched for.", "r²SCAN": 2.77, "PBEsol": 3.03, "LAK": 2.63, "HSE06": 3.75, "r²SCAN with spin–orbit coupling": 2.62}, {"member": "LuNi2 (Fd-3m)", "note": "In HSE06 the program warned of a possible lower state, with a gap or unpaired spins, though true metals can get that warning too. None was searched for. In r²SCAN its bands' parts of the mean Hall coefficient for equal paths nearly cancel, so unequal scattering could change even its sign.", "r²SCAN": 2.9, "PBEsol": 3.16, "LAK": 2.77, "HSE06": 3.66, "r²SCAN with spin–orbit coupling": 2.93}, {"member": "HfNi2 (Fd-3m)", "note": "In HSE06 the program warned of a possible lower state, with a gap or unpaired spins, though true metals can get that warning too. None was searched for. The mean Hall coefficient's sign depends on the scattering: r²SCAN's for equal paths is the opposite of that for the phonons' own scattering in r²SCAN, and so may be wrong. In PBEsol the Hall tensor's terms change sharply with energy, which our row of energies may not resolve, so at 295 K it may be 10% off or more.", "r²SCAN": 4.96, "PBEsol": 3.08, "LAK": 7.44, "HSE06": 6.12, "r²SCAN with spin–orbit coupling": 3.39}], "agreement": {"margin": 0.05, "all methods": {"on_each_member's_sign": {"agree": 6, "disagree": 0}, "on_each_pair's_order": {"agree": 2, "disagree": 12, "too_close_to_tell": 1}}, "PBEsol against r²SCAN": {"on_each_member's_sign": {"agree": 6, "disagree": 0}, "on_each_pair's_order": {"agree": 10, "disagree": 3, "too_close_to_tell": 2}, "mean_difference": -0.3, "mean_absolute_difference_as_percent_of_the_mean_size": 18.4, "mean_absolute_difference_in_changes_between_members_as_percent_of_their_mean_size": 93.8}, "LAK against r²SCAN": {"on_each_member's_sign": {"agree": 6, "disagree": 0}, "on_each_pair's_order": {"agree": 10, "disagree": 4, "too_close_to_tell": 1}, "mean_difference": 0.748, "mean_absolute_difference_as_percent_of_the_mean_size": 28.1, "mean_absolute_difference_in_changes_between_members_as_percent_of_their_mean_size": 125.7}, "HSE06 against r²SCAN": {"on_each_member's_sign": {"agree": 6, "disagree": 0}, "on_each_pair's_order": {"agree": 8, "disagree": 6, "too_close_to_tell": 1}, "mean_difference": 0.075, "mean_absolute_difference_as_percent_of_the_mean_size": 35.4, "mean_absolute_difference_in_changes_between_members_as_percent_of_their_mean_size": 143.2}, "r²SCAN with spin–orbit coupling against r²SCAN": {"on_each_member's_sign": {"agree": 5, "disagree": 0}, "on_each_pair's_order": {"agree": 9, "disagree": 0, "too_close_to_tell": 1}, "mean_difference": -0.292, "mean_absolute_difference_as_percent_of_the_mean_size": 12.9, "mean_absolute_difference_in_changes_between_members_as_percent_of_their_mean_size": 69.9}}}, {"quantity": "the mean weak-field Hall coefficient at 295 K, for the phonons' own scattering, in 1e-10 m³/C", "methods_and_checks": ["Plane-wave PAW DFT, on perfect crystals at zero pressure, some of which may really be disordered, or stable only at another pressure or temperature. The main method is r²SCAN. The linearised Boltzmann equation was solved at 295 K, at each functional's own 0 K lattice and without spin–orbit coupling, with harmonic phonons and their couplings from density-functional perturbation theory. It leaves out thermal expansion, anharmonicity, defects and all other scattering. The mean is a third of the Hall tensor's trace, and is negative for electrons. Our Hall coefficients missed their lab check, which was fixed beforehand for equal paths. In 15 nonmagnetic compounds at room temperature, two of them silicides and none an aluminide, the main method's differed from the measured ones by a median 59%, with one sign wrong, and 5 of 14 elements' signs were wrong too. For equal times the compounds' differed by 57%, with no sign wrong. With the phonons' own scattering they differed by 39%, with no sign wrong, in the 14 that gave a value. Most of the measurements are of films or were read off figures, and three doubtful ones were left out. Other studies of three of our worst misses, which we looked for only afterwards, differ from those used by up to tenfold and lie nearer to ours, so these figures may overstate our errors up to twofold."], "members": [{"member": "ScNi2 (Fd-3m)", "note": "In HSE06 the program warned of a possible lower state, with a gap or unpaired spins, though true metals can get that warning too. None was searched for.", "r²SCAN": 2.59}, {"member": "ZrNi2 (Fd-3m)", "note": "In HSE06 the program warned of a possible lower state, with a gap or unpaired spins, though true metals can get that warning too. None was searched for. Its lattice has imaginary harmonic phonons at 295 K in r²SCAN, of up to 7.2i meV. Whether the real crystal keeps this structure wasn't calculated. In r²SCAN the program warned that its phonons hadn't converged with their meshes. There's no value in r²SCAN."}, {"member": "HfNi2 (Fd-3m)", "note": "In HSE06 the program warned of a possible lower state, with a gap or unpaired spins, though true metals can get that warning too. None was searched for.", "r²SCAN": -2.4}]}, {"quantity": "the transverse magnetoresistance at 295 K, in 10 T and for a path of 10 nm, in %", "methods_and_checks": ["Plane-wave PAW DFT, on perfect crystals at zero pressure, some of which may really be disordered, or stable only at another pressure or temperature. The main method is r²SCAN. Every method takes the main one's 0 K lattice. The transport is semiclassical, and the scattering isn't calculated: all states are assumed to have equal paths. It's a mean over three axes at right angles, and has no lab check."], "members": [{"member": "ScNi2 (Fd-3m)", "note": "In HSE06 the program warned of a possible lower state, with a gap or unpaired spins, though true metals can get that warning too. None was searched for.", "r²SCAN": 1.6, "PBEsol": 1.6, "LAK": 1.3, "HSE06": 2.2}, {"member": "YNi2 (Fd-3m)", "note": "In HSE06 the program warned of a possible lower state, with a gap or unpaired spins, though true metals can get that warning too. None was searched for.", "r²SCAN": 3.4, "PBEsol": 3.1, "LAK": 2.7, "HSE06": 3.6, "r²SCAN with spin–orbit coupling": 3.2}, {"member": "ZrNi2 (Fd-3m)", "note": "In HSE06 the program warned of a possible lower state, with a gap or unpaired spins, though true metals can get that warning too. None was searched for. Its lattice has imaginary harmonic phonons at 295 K in r²SCAN, of up to 7.2i meV. Whether the real crystal keeps this structure wasn't calculated. In r²SCAN the program warned that its phonons hadn't converged with their meshes.", "r²SCAN": 1.3, "PBEsol": 1.4, "LAK": 1.5, "HSE06": 1.7, "r²SCAN with spin–orbit coupling": 1.2}, {"member": "LaNi2 (Fd-3m)", "note": "In HSE06 the program warned of a possible lower state, with a gap or unpaired spins, though true metals can get that warning too. None was searched for.", "r²SCAN": 0.53, "PBEsol": 0.58, "LAK": 0.55, "HSE06": 0.49, "r²SCAN with spin–orbit coupling": 0.53}, {"member": "LuNi2 (Fd-3m)", "note": "In HSE06 the program warned of a possible lower state, with a gap or unpaired spins, though true metals can get that warning too. None was searched for.", "r²SCAN": 1.8, "PBEsol": 1.9, "LAK": 1.4, "HSE06": 1.8, "r²SCAN with spin–orbit coupling": 1.7}, {"member": "HfNi2 (Fd-3m)", "note": "In HSE06 the program warned of a possible lower state, with a gap or unpaired spins, though true metals can get that warning too. None was searched for.", "r²SCAN": 1.3, "PBEsol": 1.6, "LAK": 1.5, "HSE06": 1.6, "r²SCAN with spin–orbit coupling": 1.1}], "agreement": {"margin": 0.01, "all methods": {"on_each_member's_sign": {"agree": 6, "disagree": 0}, "on_each_pair's_order": {"agree": 9, "disagree": 6}}, "PBEsol against r²SCAN": {"on_each_member's_sign": {"agree": 6, "disagree": 0}, "on_each_pair's_order": {"agree": 13, "disagree": 0, "too_close_to_tell": 2}, "mean_difference": 0.0417, "mean_absolute_difference_as_percent_of_the_mean_size": 8.6, "mean_absolute_difference_in_changes_between_members_as_percent_of_their_mean_size": 20.7}, "LAK against r²SCAN": {"on_each_member's_sign": {"agree": 6, "disagree": 0}, "on_each_pair's_order": {"agree": 10, "disagree": 4, "too_close_to_tell": 1}, "mean_difference": -0.163, "mean_absolute_difference_as_percent_of_the_mean_size": 18.3, "mean_absolute_difference_in_changes_between_members_as_percent_of_their_mean_size": 41.0}, "HSE06 against r²SCAN": {"on_each_member's_sign": {"agree": 6, "disagree": 0}, "on_each_pair's_order": {"agree": 13, "disagree": 1, "too_close_to_tell": 1}, "mean_difference": 0.243, "mean_absolute_difference_as_percent_of_the_mean_size": 15.5, "mean_absolute_difference_in_changes_between_members_as_percent_of_their_mean_size": 27.9}, "r²SCAN with spin–orbit coupling against r²SCAN": {"on_each_member's_sign": {"agree": 5, "disagree": 0}, "on_each_pair's_order": {"agree": 9, "disagree": 0, "too_close_to_tell": 1}, "mean_difference": -0.12, "mean_absolute_difference_as_percent_of_the_mean_size": 7.2, "mean_absolute_difference_in_changes_between_members_as_percent_of_their_mean_size": 8.0}}}]}